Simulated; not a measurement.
{"formula": "Mg2V2O7", "space_group": "P-1", "property": "point defect", "of": {"defect": "Mg on V's site", "site": ["V", "2i", 0.3575, 0.2905, 0.8634]}, "method": {"name": "HSE06 supercell at one k-point, with the atoms relaxed from where r²SCAN left them after a search in PBEsol, and corrected for its size, with r²SCAN's changes of energy in a larger supercell of 176 atoms", "program": "VASP 6.6.1, with our DFT code for the band gap and the permittivities, our DFT code for the search for higher spins, and pydefect 0.10.1 for the correction", "known_error": "This sort of defect wasn't checked systematically, but donors' levels deeper than 0.1 eV were 0.3 eV from measured ones on average, and anion vacancies' 0.5 eV; those tests had no larger supercell and no relaxation in the hybrid."}, "notes": ["In such a compound of V, HSE06's gap may be too wide as well as too narrow, and the levels' depths err with it.", "The remaining notes are on the crystal's structure and ground state.", "A real form can lie above another if it is made at high pressure or temperature. DFT can also misrank two forms, as r²SCAN puts rutile above anatase, and hcp Co above bcc.", "In our tests on thirteen oxides of pentavalent V, the gap in r²SCAN was from 13% narrower than the measured one to 30% wider, and more often wider."], "values": {"host_band_gap_eV": 4.47, "stable_charges": [1, 0, -1, -2, -3], "transition_levels": [{"charges": "+1/0", "above_valence_band_eV": 1.69, "below_conduction_band_eV": 2.77}, {"charges": "0/-1", "above_valence_band_eV": 2.4, "below_conduction_band_eV": 2.06}, {"charges": "-1/-2", "above_valence_band_eV": 2.71, "below_conduction_band_eV": 1.76}, {"charges": "-2/-3", "above_valence_band_eV": 3.33, "below_conduction_band_eV": 1.14}], "capture_of_a_carrier": {"charge_before": -1, "captures": "hole", "zero_phonon_line_eV": 2.4, "relaxation_energy_eV": null, "mean_phonon_energy_meV": null, "huang_rhys_factor": null, "classical_barrier_to_nonradiative_capture_eV": null, "emission_peak_if_radiative_eV": null, "emission_width_at_300_K_eV": null}}, "structure": {"cell": {"a": 4.93, "b": 5.407, "c": 10.593, "alpha": 101.01, "beta": 102.38, "gamma": 98.56}, "sites": [["Mg", "2i", 0.012, 0.2896, 0.084], ["Mg", "2i", 0.0738, 0.2869, 0.5832], ["V", "2i", 0.3575, 0.2905, 0.8634], ["V", "2i", 0.4621, 0.1524, 0.3598], ["O", "2i", 0.1325, 0.4599, 0.7863], ["O", "2i", 0.1925, 0.0784, 0.933], ["O", "2i", 0.2095, 0.0543, 0.4379], ["O", "2i", 0.2642, 0.6147, 0.5402], ["O", "2i", 0.2929, 0.5813, 0.0449], ["O", "2i", 0.317, 0.2636, 0.2345], ["O", "2i", 0.3981, 0.1193, 0.7096]], "relaxed_in": "r²SCAN", "starting_structure": "a measured one from the Crystallography Open Database"}, "ground_state": {"method": "r²SCAN", "program": "our DFT code", "energy_above_hull_meV_per_atom": 9, "magnetic_order": "none"}, "notes_on_the_results": {"notes": ["Charges from +1 to −3 were calculated, in a supercell of 88 atoms whose images lie 10.5 Å apart. There, at one mean-value k-point, away from Γ, VASP relaxed 94 defect structures with PBEsol, and then, with r²SCAN, the best at each charge that the defect held. A relaxation stops, often at its first step in the second functional, once it is predicted to gain under 4 meV more in the first or 8 meV in the second, and that gain is counted. One that runs out of steps may have up to 50 meV left. The size correction (after Kumagai and Oba) uses a static permittivity of 7.6 to 18.7 by axis. Each of two sites of V had its own search through the charges. The numbers here are for the site V1, on which the defect costs least in r²SCAN, to within 0.05 eV, at a charge of 0.", "VASP then relaxed the perfect cell and five of the defect's structures in HSE06, on the same lattice. The perfect cell's atoms moved by up to 0.02 Å, which gained 0.27 eV, and the defect's structures were given the same moves beforehand. The valence-band top is the perfect cell's highest level, moved by r²SCAN's step from its k-point to the true top. The gap of 4.47 eV is HSE06's by our DFT code on r²SCAN's structure, plus the 0.15 eV by which relaxing widened it at the cell's k-point.", "With r²SCAN, VASP also relaxed the states that are stable or nearly so in a larger supercell, of 176 atoms whose images lie 13.2 Å apart, and corrected them likewise. That changed their energies by +0.02 eV at +1, +0.11 eV at 0, +0.15 eV at −1, +0.13 eV at −2 and +0.17 eV at −3. HSE06 wasn't run in that cell, and its energies at those charges are given the same changes.", "As the Fermi level rises through the gap, the defect's charge goes from +1 to 0, then −1, then −2, then −3. (+1/0) lies 1.69 eV above the valence-band top and 2.77 eV below the conduction-band bottom. (0/−1) lies 2.40 eV above the valence-band top and 2.06 eV below the conduction-band bottom. (−1/−2) lies 2.71 eV above the valence-band top and 1.76 eV below the conduction-band bottom. (−2/−3) lies 3.33 eV above the valence-band top and 1.14 eV below the conduction-band bottom.", "Counting from the valence-band top, the study from r²SCAN's energies, in HSE06's gap of 4.32 eV on r²SCAN's structure, has (+1/0) at 1.51 eV; (0/−1) at 2.22 eV; (−1/−2) at 2.42 eV; (−2/−3) at 3.33 eV. That study's figures are by VASP.", "At a charge of −3, it has 4 O at 1.88 to 1.99 Å, where V had 4 O at 1.66 to 1.77 Å. At a charge of −2, with one unpaired electron and 77% of the atoms' spin on one O, it has 4 O at 1.86 to 2.01 Å, where V had 4 O at 1.66 to 1.77 Å. At a charge of −1, it has 5 O at 1.87 to 2.24 Å, where V had 4 O at 1.66 to 1.77 Å, and lies 0.6 Å off the site, and 2 O atoms have moved 0.8 Å off their sites, and two O have formed a bond of 1.52 Å. At a charge of 0, with one unpaired electron and 95% of the atoms' spin on two O, it has 5 O at 1.87 to 2.10 Å, where V had 4 O at 1.66 to 1.77 Å, and lies 0.9 Å off the site, and one O atom has moved 1.1 Å off its site, and two O have formed a bond of 1.33 Å. At a charge of +1, it has 5 O at 1.87 to 2.08 Å, where V had 4 O at 1.66 to 1.77 Å, and lies 1.1 Å off the site, and one O atom has moved 1.5 Å off its site, and two O have formed a bond of 1.43 Å.", "Where a closed shell's last filled and first empty orbitals lay close in energy and were at least partly localised, our DFT code relaxed it in r²SCAN both without spin and as a triplet, in the first supercell. For the charge of −3, where they lay 0.94 eV apart, the triplet lies 1.19 eV higher than the closed shell once the spread carriers have moved with the band edges (0.64 eV higher before). The triplet at −3 was not run in HSE06. The spins' order may differ in the larger supercell, where they weren't compared. No state with opposed spins and no net moment was sought.", "The defect's own relaxation in HSE06 gained 0.08 eV at +1, 0.08 eV at 0, 0.03 eV at −1, 0.08 eV at −2 and 0.04 eV at −3.", "At a charge of −1 the defect can capture a hole from the valence-band top, which frees 2.40 eV. The energy that the atoms then give to phonons is uncertain, since before they move the captured carrier may lie partly in a band, so it isn't given, and nor is what follows from it. Any error in HSE06's gap passes into these energies. In our one test, HSE06 put the emission of C in GaN 0.6 eV too low.", "The levels on the other site are only for information, and are from r²SCAN's energies in the first supercell, counted from HSE06's valence-band top. On V2 it costs 0.18 eV more in mid-gap, and has (+2/0) at 1.76 eV; (0/−1) at 2.35 eV; (−1/−3) at 2.75 eV.", "This Mg has no valence electron left to give once the defect's charge is −3, so at −1 and +1 the further holes are on the host's atoms. Only the nearest neighbours are listed, so longer bonds may be left out. An element's sites are numbered in the order in which the structure lists them.", "The remaining notes are on the crystal's structure and ground state.", "The crystal lies 9 meV per atom above another structure of this formula, a measured one (COD 9009746) in space group P2_1/c."]}, "run_times": {"this_property": ["Our DFT code, r²SCAN single point (22 atoms, 40 k-points): 23 s on 4 vCPUs (Intel Xeon).", "Our DFT code, HSE06 single point with band energies (22 atoms, 24 k-points, bands at 5 k-points): 97 s on 16 vCPUs (AMD EPYC).", "Our DFT code, r²SCAN single point with band energies (22 atoms, 84 k-points, bands at 4 k-points): 7 s on 16 vCPUs (AMD EPYC).", "Our DFT code, r²SCAN DFPT Γ-point phonons, permittivity and Born charges with their ground state (22 atoms, 40 k-points, further k-points of its own for the field's response): 5 s on one H100 GPU.", "pydefect, finite-size charge corrections, 109 runs: 2 to 4 s each on 4 vCPUs, summing to 4.7 min.", "Our DFT code, r²SCAN relaxation of a supercell's atoms, to compare its spins, 2 runs (88 atoms, 1 k-point): 2.1 min (3 steps) and 26 min (spin-polarised, 10 steps) on 4 vCPUs (Intel Xeon).", "Its runs, timed or not, include those on the perfect crystal, and the semilocal search for the defect's structures."]}}